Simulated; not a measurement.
{"formula": "ZnBeSe2", "space_group": "Pmn2_1", "property": "relaxed structure and formation energy", "method": {"name": "r²SCAN", "program": "dft", "known_error": "On compounds other than oxides and halides in our tests, it missed measured formation enthalpies by 0.06 eV per atom and volumes by 1.6% on average. Its competing phases and elements may have used any of our builds. Put on one zero, their energies agreed within 0.13 meV per atom in nine of ten, but about one magnetic run in fifty ended in another state."}, "notes": ["A learned potential took the relaxation's first steps, and DFT finished it. No distortion of lower symmetry was looked for, except any that an order of spins or orbitals brings, so the crystal may be unstable against one.", "The hull is built from a list of measured and predicted phases of these elements, in the same method. Most of those were relaxed by a learned potential and then loosely by DFT, which in a few left the potential's cell as it was.", "A label such as Se1 counts that element's sites, in the structure's order.", "The formation energy is relative to hcp Zn, hcp Be and trigonal Se.", "Our list of phases has no other structure of this formula, so none was compared.", "The gap in r²SCAN is typically 20 to 30% too narrow, by our tests."], "structure": {"cell": {"a": 3.816, "b": 7.675, "c": 5.412}, "sites": [["Zn", "2a", 0, 0.1361, 0], ["Be", "2a", 0, 0.6157, 0.0029], ["Se", "2a", 0, 0.3917, 0.2704], ["Se", "2a", 0, 0.8602, 0.2243]], "relaxed_in": "r²SCAN", "before_relaxation": {"source": "a calculated one from the Alexandria database", "space_group": "Pmn2_1", "cell": {"a": 3.843, "b": 7.737, "c": 5.457}, "sites": [["Zn", "2a", 0, 0.1372, 0], ["Be", "2a", 0, 0.6149, 0.0029], ["Se", "2a", 0, 0.3932, 0.2724], ["Se", "2a", 0, 0.859, 0.222]]}}, "values": {"formation_energy_eV_per_atom": -0.875, "energy_above_hull_meV_per_atom": 20, "cohesive_energy_eV_per_atom": 3.46, "band_gap_eV": 2.91, "gap_is_direct": true, "least_direct_gap_eV": 2.91, "density_g_per_cm3": 4.87, "volume_Å3_per_atom": 19.81, "magnetic_order": "none", "dimensions_of_bonding": 3, "is_polar": true, "nearest_neighbours_Å": {"Be–Se": 2.23, "Zn–Se": 2.42}, "neighbours": {"Zn": "4 Se (2 at 2.42, 1 at 2.44 and 1 at 2.45 Å) [ZnSe₄ tetrahedron, angles 104 to 113°]", "Be": "4 Se (1 at 2.23, 1 at 2.25 and 2 at 2.29 Å) [BeSe₄ tetrahedron]", "Se1": "3 Be (1 at 2.25 and 2 at 2.29 Å) and 1 Zn at 2.45 Å", "Se2": "1 Be at 2.23 Å and 3 Zn (2 at 2.42 and 1 at 2.44 Å)"}, "shortest_distances_of_other_pairs_Å": {"Zn–Be": 3.68, "Be–Be": 3.76, "Zn–Zn": 3.82}, "lowest_mixture_of_other_formulas": [{"formula": "BeSe", "space_group": "F-43m", "share_of_atoms": 0.5, "formation_energy_eV_per_atom": -0.939, "structure_is_from": "the Materials Project"}, {"formula": "ZnSe", "space_group": "F-43m", "share_of_atoms": 0.5, "formation_energy_eV_per_atom": -0.851, "structure_is_from": "the Materials Project"}], "energy_above_that_mixture_meV_per_atom": 20}, "notes_on_the_results": {"notes": ["Through its 4 Se, Zn shares corners with 6 Zn (Zn–Se–Zn 104 to 107°) and 6 Be. Through its 4 Se, Be shares corners with 6 Zn and 6 Be (Be–Se–Be 112 to 113°).", "No moments survive from a start with parallel spins.", "The band gap is direct, at Γ."]}, "run_times": {"relaxation_and_ground_state": ["The learned potential PET-MAD, first guess at the structure, which DFT may not use (8 atoms): 11 s on 4 vCPUs (AMD EPYC).", "r²SCAN single point, 2 runs (8 atoms): 13 s (60 k-points, spin-polarised) and 14 s (240 k-points) on 4 vCPUs (AMD EPYC).", "r²SCAN relaxation (8 atoms, 60 k-points, 4 steps): 13 s on 4 vCPUs (AMD EPYC).", "r²SCAN single point with band energies, 2 runs (8 atoms, 60 k-points): 6 s (bands at 4 k-points) and 18 s (bands at 87 k-points) on 4 vCPUs (AMD EPYC).", "Together these used 5.0 vCPU-minutes."]}}